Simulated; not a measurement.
{"formula": "GaS", "space_group": "P6_3/mmc", "property": "point defect", "of": {"defect": "S vacancy"}, "method": {"name": "DD-RSH-CAM supercell at one k-point, with the atoms held where r²SCAN+rVV10 left them after a search in PBEsol, and corrected for its size", "program": "VASP 6.6.1, with our DFT code for the band gap and the permittivities, and pydefect 0.10.1 for the correction", "known_error": "Seven anion vacancies' levels were 0.2 eV from measured ones on average."}, "notes": ["Charges from +2 to −2 were calculated, in a supercell of 56 atoms whose images lie 9.5 Å apart. There, at one mean-value k-point, away from Γ, VASP relaxed 15 defect structures with PBEsol, and then, with r²SCAN+rVV10, the best at each charge that the defect held. A relaxation stops, often at its first step in the second functional, once it is predicted to gain under 4 meV more in the first or 8 meV in the second, and that gain is counted. One that runs out of steps may have up to 50 meV left. The size correction (after Kumagai and Oba) uses a static permittivity of 5.4 to 9.5 by axis.", "The remaining notes are on the crystal's structure and ground state.", "The gap in r²SCAN+rVV10 is typically 20 to 30% too narrow, by our tests."], "caution": "Some of these results are doubtful; see the notes after them.", "structure": {"cell": {"a": 3.581, "c": 15.507}, "sites": [["Ga", "4e", 0, 0, 0.1714], ["S", "4f", "1/3", "2/3", 0.1024]], "relaxed_in": "r²SCAN+rVV10", "starting_structure": "a calculated one from the Materials Project"}, "values": {"stable_charges": null, "transition_levels": null}, "ground_state": {"method": "r²SCAN+rVV10", "program": "our DFT code", "energy_above_hull_meV_per_atom": 0, "magnetic_order": "none"}, "notes_on_the_results": {"notes": ["VASP then ran DD-RSH-CAM on five of the defect's structures and on the perfect cell, with the atoms held. Those are the states that were stable in r²SCAN or might become so, and the hybrid hasn't tested any other charge. The valence-band top is the perfect cell's highest level, moved by r²SCAN's step from its k-point to the true top, and the gap of 2.8 eV is DD-RSH-CAM's by our DFT code. DD-RSH-CAM's share of exact exchange falls from 100% at short range to 17% at long range, which is the inverse of the crystal's electronic permittivity, and is half way between at 0.4 Å.", "Its levels in DD-RSH-CAM aren't settled, since at a charge of +1 a carrier has a wide orbital, which in so small a cell gains up to 0.3 eV too much by exchange with itself.", "Counting from the valence-band top, the study from r²SCAN+rVV10's energies, in HSE06's gap of 2.4 eV, has (0/−1) at 1.64 eV; (−1/−2) at 2.06 eV. That puts (0/−1) 0.76 eV and (−1/−2) 0.34 eV below HSE06's conduction-band bottom.", "These further numbers aren't settled. By DD-RSH-CAM's own states, at +2, +1, 0, −1 and −2, (+1/0) lies 0.20 eV above the valence-band top, (0/−1) lies 0.75 eV below the conduction-band bottom and (−1/−2) lies 0.26 eV below the conduction-band bottom. The energy of so spread a hole depends on the cell. At its one k-point, the perfect crystal's highest filled level lies 0.59 eV below the valence-band top, and the hole gains up to 0.29 eV by exchange with itself."]}, "run_times": {"this_property": ["Our DFT code, r²SCAN DFPT permittivity and Born charges with their ground state (8 atoms, 128 k-points, 128-point k-mesh for the density and further k-points of its own for the field's response): 19 s on 16 vCPUs (AMD EPYC).", "Our DFT code, RPA@r²SCAN dielectric matrix at one q-point with its ground state (8 atoms, 9 k-points, 718 empty bands, 150 eV screening cutoff): 8 s on 16 vCPUs (AMD EPYC).", "Our DFT code, DD-RSH-CAM single point (8 atoms, 98 k-points): 24 s on 16 vCPUs (AMD EPYC).", "Our DFT code, DD-RSH-CAM's screened stand-in single point with band energies, 2 runs (8 atoms, 98 k-points): 24 s (bands at 1 k-point) and 41 s (bands at 2 k-points) on 16 vCPUs (AMD EPYC).", "Our DFT code, r²SCAN single point, 2 runs (8 atoms): 4 s (98 k-points) and 6 s (363 k-points) on 4 vCPUs (Intel Xeon 6975P-C).", "Our DFT code, r²SCAN single point with band energies, 5 runs (8 atoms): from 4 s (98 k-points, bands at 17 k-points) to 8 s (98 k-points, bands at 15 k-points) on 4 vCPUs, summing to 27 s.", "Our DFT code, HSE06 single point with band energies, 2 runs (8 atoms, 98 k-points): 15 s (bands at 1 k-point) and 34 s (bands at 2 k-points) on 16 vCPUs.", "Our DFT code, r²SCAN DFPT Γ-point phonons, permittivity and Born charges with their ground state (8 atoms, 128 k-points, 128-point k-mesh for the density and further k-points of its own for the field's response): 15 s on 16 vCPUs (AMD EPYC).", "pydefect, finite-size charge corrections, 20 runs: 2 to 3 s each on 4 vCPUs (Intel Xeon), summing to 48 s.", "Its runs, timed or not, include those on the perfect crystal, and the semilocal search for the defect's structures."]}}